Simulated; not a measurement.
{"formula": "Li3PO4", "space_group": "Pmn2_1", "property": "infrared spectrum", "method": {"name": "r²SCAN, from the harmonic vibrations at Γ and the Born charges", "program": "dft", "known_error": "In our tests of r²SCAN on 200 measured infrared and Raman lines of 41 crystals, half of the frequencies were within 1.6% and nine in ten within 7%, soft ones worst, but no intensity was compared with a measurement."}, "notes": ["By symmetry, the optical modes are 10A2, seen in Raman spectra alone; and 13A1 + 9B1 + 13B2, seen in both Raman and infrared spectra.", "Only a few kinds of bond are examined in naming a mode's motion, so it may also stretch others.", "The lines are at their harmonic, transverse frequencies. Stability away from Γ wasn't calculated. Intensities are areas, averaged over directions and for a mole of the formula as it's written. A relative one has the largest as 100, and is null where symmetry forbids the line. Brackets give the direction of the field that is absorbed. Only the main shares of the kinetic energy are given.", "The remaining notes are on the crystal's structure and ground state.", "The gap in r²SCAN is typically 20 to 30% too narrow, by our tests."], "caution": "Some of these results are doubtful; see the notes after them.", "values": {"infrared_active_lines": 35, "strongest_line_cm-1": 1006, "its_intensity_km_per_mol": 711, "total_intensity_km_per_mol": 4249, "highest_polar_longitudinal_frequency_cm-1": 1138, "lines": [{"frequency_cm-1": 164, "symmetry": "A2", "relative_intensity": null, "raman_active": true, "kinetic_energy": "O 69%, P 22%", "motion": "shifts PO₄ groups"}, {"frequency_cm-1": 187, "symmetry": "A1 (∥ c)", "relative_intensity": 0, "raman_active": true, "kinetic_energy": "O 64%, P 24%", "motion": "shifts PO₄ groups"}, {"frequency_cm-1": 193, "symmetry": "A2", "relative_intensity": null, "raman_active": true, "kinetic_energy": "O 77%, Li 23%", "motion": "turns PO₄ groups"}, {"frequency_cm-1": 203, "symmetry": "B2 (∥ b)", "relative_intensity": 0, "raman_active": true, "kinetic_energy": "O 60%, P 36%", "motion": "shifts PO₄ groups"}, {"frequency_cm-1": 232, "symmetry": "A1 (∥ c)", "relative_intensity": 0, "raman_active": true, "kinetic_energy": "O 73%"}, {"frequency_cm-1": 246, "symmetry": "B1 (∥ a)", "relative_intensity": 0, "raman_active": true, "kinetic_energy": "O 90%", "motion": "turns PO₄ groups"}, {"frequency_cm-1": 251, "symmetry": "B2 (∥ b)", "relative_intensity": 0, "raman_active": true, "kinetic_energy": "O 94%", "motion": "turns PO₄ groups"}, {"frequency_cm-1": 274, "symmetry": "A2", "relative_intensity": null, "raman_active": true, "kinetic_energy": "O 79%, P 16%", "motion": "turns PO₄ groups"}, {"frequency_cm-1": 312, "symmetry": "B1 (∥ a)", "relative_intensity": 0, "raman_active": true, "kinetic_energy": "O 94%", "motion": "turns PO₄ groups"}, {"frequency_cm-1": 343, "symmetry": "B2 (∥ b)", "relative_intensity": 1, "raman_active": true, "kinetic_energy": "Li 85%"}, {"frequency_cm-1": 353, "symmetry": "A2", "relative_intensity": null, "raman_active": true, "kinetic_energy": "Li 70%, O 29%"}, {"frequency_cm-1": 371, "symmetry": "A1 (∥ c)", "relative_intensity": 6, "raman_active": true, "kinetic_energy": "Li 67%, O 33%"}, {"frequency_cm-1": 387, "symmetry": "B1 (∥ a)", "relative_intensity": 0, "raman_active": true, "kinetic_energy": "Li 69%, O 28%"}, {"frequency_cm-1": 391, "symmetry": "A2", "relative_intensity": null, "raman_active": true, "kinetic_energy": "Li 76%, O 23%"}, {"frequency_cm-1": 394, "symmetry": "A1 (∥ c)", "relative_intensity": 53, "raman_active": true, "kinetic_energy": "Li 74%, O 23%"}, {"frequency_cm-1": 404, "symmetry": "B1 (∥ a)", "relative_intensity": 36, "raman_active": true, "kinetic_energy": "Li 89%"}, {"frequency_cm-1": 409, "symmetry": "B2 (∥ b)", "relative_intensity": 31, "raman_active": true, "kinetic_energy": "Li 85%"}, {"frequency_cm-1": 414, "symmetry": "A2", "relative_intensity": null, "raman_active": true, "kinetic_energy": "Li 78%, O 22%"}, {"frequency_cm-1": 415, "symmetry": "A1 (∥ c)", "relative_intensity": 18, "raman_active": true, "kinetic_energy": "Li 88%"}, {"frequency_cm-1": 427, "symmetry": "B1 (∥ a)", "relative_intensity": 0, "raman_active": true, "kinetic_energy": "Li 93%"}, {"frequency_cm-1": 451, "symmetry": "B1 (∥ a)", "relative_intensity": 39, "raman_active": true, "kinetic_energy": "Li 63%, O 31%"}, {"frequency_cm-1": 452, "symmetry": "B2 (∥ b)", "relative_intensity": 9, "raman_active": true, "kinetic_energy": "Li 77%, O 21%"}, {"frequency_cm-1": 455, "symmetry": "B2 (∥ b)", "relative_intensity": 4, "raman_active": true, "kinetic_energy": "O 61%, Li 38%", "motion": "bends PO₄ groups"}, {"frequency_cm-1": 456, "symmetry": "A1 (∥ c)", "relative_intensity": 6, "raman_active": true, "kinetic_energy": "Li 54%, O 45%"}, {"frequency_cm-1": 468, "symmetry": "A2", "relative_intensity": null, "raman_active": true, "kinetic_energy": "Li 87%"}, {"frequency_cm-1": 487, "symmetry": "A1 (∥ c)", "relative_intensity": 6, "raman_active": true, "kinetic_energy": "Li 73%, O 23%"}, {"frequency_cm-1": 494, "symmetry": "A1 (∥ c)", "relative_intensity": 4, "raman_active": true, "kinetic_energy": "Li 68%, O 31%"}, {"frequency_cm-1": 495, "symmetry": "B2 (∥ b)", "relative_intensity": 44, "raman_active": true, "kinetic_energy": "Li 72%, O 28%"}, {"frequency_cm-1": 509, "symmetry": "A2", "relative_intensity": null, "raman_active": true, "kinetic_energy": "O 60%, Li 40%", "motion": "bends PO₄ groups"}, {"frequency_cm-1": 529, "symmetry": "B1 (∥ a)", "relative_intensity": 3, "raman_active": true, "kinetic_energy": "O 58%, Li 41%", "motion": "bends PO₄ groups"}, {"frequency_cm-1": 545, "symmetry": "B2 (∥ b)", "relative_intensity": 1, "raman_active": true, "kinetic_energy": "Li 84%, O 16%"}, {"frequency_cm-1": 585, "symmetry": "B2 (∥ b)", "relative_intensity": 10, "raman_active": true, "kinetic_energy": "O 68%, P 22%", "motion": "bends PO₄ groups"}, {"frequency_cm-1": 586, "symmetry": "A1 (∥ c)", "relative_intensity": 12, "raman_active": true, "kinetic_energy": "O 64%, P 24%", "motion": "bends PO₄ groups"}, {"frequency_cm-1": 592, "symmetry": "B1 (∥ a)", "relative_intensity": 21, "raman_active": true, "kinetic_energy": "O 69%, P 19%", "motion": "bends PO₄ groups"}, {"frequency_cm-1": 620, "symmetry": "A1 (∥ c)", "relative_intensity": 1, "raman_active": true, "kinetic_energy": "O 65%, Li 19%, P 15%", "motion": "bends PO₄ groups"}, {"frequency_cm-1": 620, "symmetry": "B2 (∥ b)", "relative_intensity": 0, "raman_active": true, "kinetic_energy": "O 64%, Li 18%, P 18%", "motion": "bends PO₄ groups"}, {"frequency_cm-1": 634, "symmetry": "A2", "relative_intensity": null, "raman_active": true, "kinetic_energy": "O 77%", "motion": "bends PO₄ groups"}, {"frequency_cm-1": 933, "symmetry": "A1 (∥ c)", "relative_intensity": 0, "raman_active": true, "kinetic_energy": "O 100%", "motion": "stretches P–O symmetrically"}, {"frequency_cm-1": 941, "symmetry": "B2 (∥ b)", "relative_intensity": 0, "raman_active": true, "kinetic_energy": "O 98%", "motion": "stretches P–O symmetrically"}, {"frequency_cm-1": 1006, "symmetry": "B1 (∥ a)", "relative_intensity": 100, "raman_active": true, "kinetic_energy": "O 56%, P 44%", "motion": "stretches P–O antisymmetrically"}, {"frequency_cm-1": 1015, "symmetry": "A1 (∥ c)", "relative_intensity": 90, "raman_active": true, "kinetic_energy": "O 58%, P 42%", "motion": "stretches P–O antisymmetrically"}, {"frequency_cm-1": 1017, "symmetry": "A1 (∥ c)", "relative_intensity": 9, "raman_active": true, "kinetic_energy": "O 56%, P 44%", "motion": "stretches P–O antisymmetrically"}, {"frequency_cm-1": 1039, "symmetry": "B2 (∥ b)", "relative_intensity": 56, "raman_active": true, "kinetic_energy": "O 56%, P 43%", "motion": "stretches P–O antisymmetrically"}, {"frequency_cm-1": 1045, "symmetry": "B2 (∥ b)", "relative_intensity": 33, "raman_active": true, "kinetic_energy": "O 56%, P 44%", "motion": "stretches P–O antisymmetrically"}, {"frequency_cm-1": 1055, "symmetry": "A2", "relative_intensity": null, "raman_active": true, "kinetic_energy": "O 54%, P 45%", "motion": "stretches P–O antisymmetrically"}]}, "structure": {"cell": {"a": 6.086, "b": 5.213, "c": 4.83}, "sites": [["Li", "2a", 0, 0.1581, 0], ["Li", "4b", 0.2473, 0.3272, 0.5009], ["P", "2a", 0, 0.8254, 0.509], ["O", "2a", 0, 0.1065, 0.4072], ["O", "2a", 0, 0.8198, 0.8285], ["O", "4b", 0.2082, 0.6865, 0.4026]], "relaxed_in": "r²SCAN", "starting_structure": "a measured one from the Crystallography Open Database"}, "ground_state": {"method": "r²SCAN", "program": "dft", "energy_above_hull_meV_per_atom": 0, "magnetic_order": "none"}, "notes_on_the_results": {"notes": ["The second strongest line, at 1015 cm⁻¹, is 90% as strong as the strongest, so a small error could make them change places.", "The Born charges, as means over directions and each element's atoms, are 1.03 for Li, 3.16 for P and −1.57 for O. A line's dipole needn't follow from the mean Born charges, since their principal values run from −2.24 to −1.16 for O."]}, "run_times": {"this_property": ["r²SCAN DFPT Γ-point phonons, permittivity and Born charges with their ground state (16 atoms, 72 k-points, further k-points of its own for the field's response): 23 s on 16 vCPUs (AMD EPYC)."]}}